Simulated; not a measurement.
{"formula": "Nb3Co5B2", "space_group": "P4/mbm", "property": "magnetic ground state among collinear orders", "method": {"name": "r²SCAN", "program": "dft", "known_error": "On metals of V to Ni other than oxides and halides in our tests, it told rightly whether a magnet has a net moment or is an antiferromagnet in 82 of 96, made strong magnets' net moments 14% too large on average, and gave moments to 13 of 22 that have no magnetic order. Its competing phases and elements may have used one too. Put on one zero, their energies agreed within 0.13 meV per atom in nine of ten, but about one magnetic run in fifty ended in another state."}, "notes": ["The moments are spins alone, and a site's is that within a sphere whose radius is about 0.4 of its atom's shortest bond.", "A label such as Nb2 counts that element's sites, in the structure's order.", "The polarisation is averaged over about 0.1 eV.", "Moments that are too large can reverse the polarisation's sign, as they do in iron.", "r²SCAN puts the magnetic metals Cr, Fe and Co too low in energy beside many of their compounds, so one that has been made can seem unstable, most of all where that element is among its competing phases.", "In our tests r²SCAN made most magnetic metals' net moments too large, a few by over half. A weak moment can be several times too large, and even a large one may not be real."], "caution": "Some of these results are doubtful; see the notes after them.", "structure": {"cell": {"a": 8.859, "c": 2.95}, "sites": [["Nb", "2a", 0, 0, 0], ["Nb", "4g", 0.1767, 0.6767, 0], ["Co", "2c", 0, 0.5, 0.5], ["Co", "8j", 0.0673, 0.2244, 0.5], ["B", "4g", 0.3815, 0.8815, 0]], "relaxed_in": "r²SCAN", "starting_structure": "a calculated one from the Materials Cloud three-dimensional crystals database, as copied in the data set Massive Atomic Diversity"}, "values": {"magnetic_order": "ferromagnetic", "kind_of_order_is_decided_in_this_method": false, "net_moment_μB_per_formula_unit": 5.99, "magnetisation_T": 0.6, "site_moments_μB": {"Nb2": 0.26, "Co1": 0.81, "Co2": 1.21, "B": -0.04}, "spin_polarisation_at_fermi_level_percent": 78, "list_of_orders": [{"order": "parallel spins", "energy_meV_per_magnetic_atom": 0}, {"order": "spins opposed in none of the Co1–Co2 pairs at 2.51 Å, 1/4 of the Co2–Co2 pairs at 2.94 Å and half of the Co1–Co1 pairs at 2.95 Å", "energy_meV_per_magnetic_atom": 2.9}, {"order": "spins opposed in none of the Co1–Co2 pairs at 2.51 Å, half of the Co2–Co2 pairs at 2.94 Å and all of the Co1–Co1 pairs at 2.95 Å", "energy_meV_per_magnetic_atom": 21}, {"order": "spins opposed in all of the Co1–Co2 pairs at 2.51 Å, half of the Co2–Co2 pairs at 2.94 Å and none of the Co1–Co1 pairs at 2.95 Å", "energy_meV_per_magnetic_atom": 57}]}, "ground_state": {"method": "r²SCAN", "program": "dft", "energy_above_hull_meV_per_atom": 56}, "notes_on_the_results": {"notes": ["By their coarse meshes of k-points, the list's energies can be several meV off.", "The magnetic order is undecided, since the lowest states are too close to rank with confidence. One of them has opposed spins and no net moment, and the values are for another.", "This is the lowest state found from 18 collinear starts. The list's distances and energies, per Co, are from rougher runs with fewer k-points, on the structure relaxed from parallel spins. With the two compared states relaxed and with the full k-points, the best other state lies 0.7 meV per Co higher. The best other state turns over less often than the simplest orders do, as with two layers up and two down. Against parallel spins, one of the simplest lies at +17.6 meV per Co with the full k-points, and any that had only a rougher run may lie lower. The list leaves out further states, from +57 up."]}}